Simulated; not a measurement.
{"formula": "MgPtIn2", "space_group": "Cmcm", "property": "optical response and colour of a metal", "method": {"name": "r²SCAN", "program": "dft", "known_error": "In our tests on 21 metals, its reflectance near 633 nm missed the measured one by 4 percentage points in the median, but by 19 to 28 in copper, TiN and AuAl₂, and in an earlier test by 38 in VN."}, "notes": ["The spectrum is that of independent particles, without local fields or spin–orbit coupling. The free electrons' damping isn't calculated, but taken as 0.1 eV. The transitions between bands are smeared by 0.1 eV, and their lifetimes, which would smooth peaks and dips, are left out.", "A reflectance is a flat surface's at normal incidence, and the colour is that of its mirror reflection in daylight. They and ε are means over polarisations. The film is free-standing and has that mean ε, and the sunlight is AM1.5G. The sphere is far smaller than the wavelength, and a value for a range is a mean over photon energy. The dip is the lowest clear local minimum from 390 to 750 nm, and its place is only rough.", "The lowest plasmon is taken as the first energy at which ε₁ rises through zero with an ε₂ under 2, or under 5 if that zero is sharp. The strongest peak of energy loss can lie far higher. Over 8 eV ε₁ often grazes zero, so the plasmon can be many eV wide, and another zero could have counted. Its energy hasn't been tested against measurement."], "structure": {"cell": {"a": 4.08, "b": 9.675, "c": 8.394}, "sites": [["Mg", "4c", 0, 0.0661, 0.25], ["Pt", "4c", 0, 0.7768, 0.25], ["In", "8f", 0, 0.3581, 0.0498]], "relaxed_in": "r²SCAN", "starting_structure": "a calculated one from the Alexandria database"}, "values": {"unscreened_plasma_energy_of_free_electrons_eV": 5.91, "least_unscreened_plasma_energy_over_polarisations_eV": 4.74, "polarisation_of_plasmon_and_onset": "along c", "lowest_plasmon_eV": 12.42, "interband_onset_eV": null, "reflectance_percent": {"450 nm": 57, "550 nm": 55, "633 nm": 56, "650 nm": 57}, "permittivity_at_633_nm": {"ε1": -2.0, "ε2": 17}, "dip_in_reflectance": {"wavelength_nm": 580, "reflectance_percent": 55}, "interband_ε2": {"0.5 eV": 65, "0.75 eV": 33, "1 eV": 25, "1.25 eV": 23, "1.5 eV": 21, "2 eV": 17, "3 eV": 16, "5 eV": 4.6}, "plasmonic_quality_−ε1/ε2_at_633_nm": 0.11, "colour_CIELAB": {"L*": 79, "a*": 0, "b*": -1, "C*": 1}, "sunlight_absorbed_by_an_opaque_piece_percent": 34, "daylight_through_a_10_nm_film_percent": 23, "width_of_hyperbolic_range_eV": 0.0, "absorption_of_a_small_sphere_in_water_um2_per_um3": {"400 to 700 nm": 15, "700 to 1350 nm": 4.8}, "mean_interband_ε2_from_800_to_2500_nm": 30}, "ground_state": {"method": "r²SCAN", "program": "dft", "energy_above_hull_meV_per_atom": 14, "magnetic_order": "none"}, "notes_on_the_results": {"notes": ["The free electrons' plasma energy is 5.91 eV (6.1 along a, 4.7 along b and 6.7 along c). The plasmon is given for light polarised along c, where the crystal conducts best. That polarisation's ε₁ first rises through zero at 2.80 eV, but with an ε₂ of 14 that is too damped to count as a plasmon. The lowest zero that is sharp, or has little loss, is the plasmon at 12.42 eV.", "Up to 8 eV, the mean ε₂ of the transitions between bands has a local peak of 20 at 2.3 eV. For light polarised along c, the ε₂ of the transitions between bands is already over 1 at 0.3 eV, the lowest energy that is looked at, so no onset is given. A clear window, in which it stays under 1 just above the plasmon, is looked for only where the plasmon lies under 5 eV.", "At 633 nm, by axis, ε is −4.0 + 16i along a, 4.1 + 24i along b and −6.0 + 12i along c. Depending on the polarisation, it reflects 55% along a, 54% along b and 58% along c, a contrast of 4 points.", "The absorption of a small sphere of it in water has no strong, clear peak between 0.5 and 5 eV, but rises to 115 μm² per μm³ by 5 eV. The sphere's plasmon needs ε₁ near −3.5 and a small ε₂.", "From 1.70 eV to 2.16 eV, ε₁ is negative for one polarisation and positive for another, and that is the widest of several such stretches. But to count as hyperbolic it has to be larger in size than ε₂ in both, and no such range is 0.05 eV wide. Within that stretch it comes nearest at 1.92 eV, where ε is −4.9 + 16i along a, 4.1 + 23i along b and −6.6 + 11i along c."]}, "run_times": {"this_property": ["r²SCAN single point with independent-particle optics (8 atoms, 432 k-points, 58 empty bands, k·p interpolation between the k-points): 19 min on 4 vCPUs (AMD EPYC)."]}}